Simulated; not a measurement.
{"formula": "LiAg(BF4)2", "space_group": "P-3m1", "property": "electric field gradients and quadrupole couplings", "method": {"name": "r²SCAN", "program": "dft", "known_error": "In our tests on 74 crystals, 83 quadrupole couplings of various elements lay typically 10% from the measured ones, and within 25% four times in five, though small ones can be far off."}, "notes": ["The gradients are for atoms at rest. Vzz is the tensor's principal value of largest size. A coupling is the size of eQVzz/h, for the isotope's tabulated quadrupole moment Q (Stone, IAEA, INDC(NDS)-0833, 2021). A site's number counts its element's sites in the structure's order.", "The remaining notes are on the crystal's structure and ground state.", "r²SCAN puts Cu's and Ag's filled d levels too high, so such a compound's gap is typically 1 to 2 eV too narrow, and can close."], "structure": {"cell": {"a": 5.011, "c": 6.569}, "sites": [["Li", "1a", 0, 0, 0], ["Ag", "1b", 0, 0, 0.5], ["B", "2d", "1/3", "2/3", 0.2612], ["F", "2d", "1/3", "2/3", 0.473], ["F", "6i", 0.1809, 0.8191, 0.1897]], "relaxed_in": "r²SCAN", "starting_structure": "a calculated one from the Alexandria database"}, "values": {"sites": {"Li": {"Vzz_1e21_V_per_m2": 0.047, "asymmetry": 0.0, "isotope": "7Li", "quadrupole_coupling_size_MHz": 0.046, "highest_NQR_line_MHz": 0.023}, "Ag": {"Vzz_1e21_V_per_m2": -3.21, "asymmetry": 0.0}, "B": {"Vzz_1e21_V_per_m2": -0.21, "asymmetry": 0.0, "Vzz_axis": "along c (towards a neighbouring F)", "isotope": "11B", "quadrupole_coupling_size_MHz": 0.203, "highest_NQR_line_MHz": 0.102}, "F1": {"Vzz_1e21_V_per_m2": 14.0, "asymmetry": 0.0}, "F2": {"Vzz_1e21_V_per_m2": 15.0, "asymmetry": 0.19}}}, "ground_state": {"method": "r²SCAN", "program": "dft", "energy_above_hull_meV_per_atom": 4, "magnetic_order": "none"}, "notes_on_the_results": {"notes": ["By Löwdin's projections, B's p orbital along the axis of Vzz holds 0.51 electrons, and the two across it 0.51 each on average. These counts move charge from anions to cations, so they compare only between sites with like neighbours, and to about 0.03 electron. In our tests an imbalance of under 0.2 electron followed the gradient poorly."]}, "run_times": {"this_property": ["r²SCAN single point with electric field gradients (12 atoms, 288 k-points): 13 s on 4 vCPUs (Intel Xeon).", "r²SCAN single point (12 atoms, 288 k-points): 17 s on 4 vCPUs (Intel Xeon).", "Together these used 2.0 vCPU-minutes."]}}